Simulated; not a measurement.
{"formula": "Na2CuPd2O6", "space_group": "C2/m", "property": "magnetic ground state among collinear orders", "method": {"name": "r²SCAN", "program": "dft", "known_error": "On insulators without a U in our tests, it told rightly whether a magnet has a net moment or is an antiferromagnet in 124 of 135, missed measured ordered moments by 0.4 μB on average, and gave an order to 9 of 22 that really have none. Its competing phases and elements may have used any of our builds. Put on one zero, their energies agreed within 0.13 meV per atom in nine of ten, but about one magnetic run in fifty ended in another state."}, "notes": ["The moments are spins alone, and a site's is that within a sphere whose radius is about 0.4 of its atom's shortest bond.", "A label such as O1 counts that element's sites, in the structure's order."], "caution": "Some of these results are doubtful; see the notes after them.", "structure": {"cell": {"a": 5.16, "b": 9.319, "c": 5.621, "beta": 107.04}, "sites": [["Na", "4g", 0, 0.1597, 0], ["Cu", "2c", 0, 0, 0.5], ["Pd", "4h", 0, 0.3346, 0.5], ["O", "4i", 0.2639, 0, 0.3151], ["O", "8j", 0.2334, 0.1797, 0.6983]], "relaxed_in": "r²SCAN", "starting_structure": "a calculated one from the Alexandria database"}, "values": {"magnetic_order": "antiferromagnetic", "kind_of_order_is_decided_in_this_method": true, "net_moment_μB_per_formula_unit": 0.0, "site_moments_μB": {"Cu": [0.67, -0.67], "O1": [0.1, -0.1], "O2": [0.04, -0.04]}, "list_of_orders": [{"order": "the ground state's order (spins opposed in all of the Cu–Cu pairs at 5.16 Å, half at 5.33 Å and none at 5.62 Å)", "energy_meV_per_magnetic_atom": -1.2}, {"order": "spins opposed in all of the Cu–Cu pairs at 5.16 Å, half at 5.33 Å and all at 5.62 Å", "energy_meV_per_magnetic_atom": -1.1}, {"order": "spins opposed in none of the Cu–Cu pairs at 5.16 Å, all at 5.33 Å and all at 5.62 Å", "energy_meV_per_magnetic_atom": -0.5}, {"order": "spins opposed in none of the Cu–Cu pairs at 5.16 Å, all at 5.33 Å and none at 5.62 Å", "energy_meV_per_magnetic_atom": -0.3}, {"order": "parallel spins", "energy_meV_per_magnetic_atom": 0}]}, "ground_state": {"method": "r²SCAN", "program": "dft", "energy_above_hull_meV_per_atom": 0}, "notes_on_the_results": {"notes": ["By their coarse meshes of k-points, the list's energies can be several meV off.", "Spins are opposed in all of the Cu–Cu pairs at 5.16 Å and in half at 5.33 Å. The spins form alternating (110) layers, 4.4 Å apart.", "This is the lowest state found from seven collinear starts. The list's distances and energies, per Cu, are from rougher runs with fewer k-points, on the structure relaxed from parallel spins. With the full k-points, and relaxed only where that promised a gain, this state lies 1.2 meV per Cu below parallel spins. Relaxing this order promised next to no gain, so its structure is the one to which the parallel start relaxed. The list leaves out further states, from −0.3 up.", "Without a U, the gap in r²SCAN of a compound with moments on an open d shell can be several times too narrow."]}}